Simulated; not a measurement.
{"formula": "Ti2O", "space_group": "Pnnm", "property": "electric field gradients and quadrupole couplings", "method": {"name": "r²SCAN", "program": "dft", "known_error": "In our tests on 74 crystals, 83 quadrupole couplings of various elements lay typically 10% from the measured ones, and within 25% four times in five, though small ones can be far off."}, "notes": ["The gradients are for atoms at rest. Vzz is the tensor's principal value of largest size. A coupling is the size of eQVzz/h, for the isotope's tabulated quadrupole moment Q (Stone, IAEA, INDC(NDS)-0833, 2021). A site's number counts its element's sites in the structure's order."], "caution": "Some of these results are doubtful; see the notes after them.", "structure": {"cell": {"a": 4.76, "b": 5.108, "c": 8.936}, "sites": [["Ti", "4g", 0.2712, 0.3246, 0], ["Ti", "8h", 0.2439, 0.3364, 0.3299], ["O", "2a", 0, 0, 0], ["O", "4f", 0, 0.5, 0.1578]], "relaxed_in": "r²SCAN", "starting_structure": "a guess, made by putting other elements into another crystal's structure, and relaxing or resizing it with learned potentials"}, "values": {"sites": {"Ti1": {"Vzz_1e21_V_per_m2": -0.86, "asymmetry": 0.78, "Vzz_axis": "at 45° to its shortest bond (to O)", "isotope": "49Ti", "quadrupole_coupling_size_MHz": 5.12, "highest_NQR_line_MHz": 1.02}, "Ti2": {"Vzz_1e21_V_per_m2": -1.34, "asymmetry": 0.69, "Vzz_axis": "at 65° to its shortest bond (to O)", "isotope": "49Ti", "quadrupole_coupling_size_MHz": 8.01, "highest_NQR_line_MHz": 1.63}, "O1": {"Vzz_1e21_V_per_m2": -0.52, "asymmetry": 0.38, "isotope": "17O", "quadrupole_coupling_size_MHz": 0.323, "highest_NQR_line_MHz": 0.094}, "O2": {"Vzz_1e21_V_per_m2": -0.71, "asymmetry": 0.82, "isotope": "17O", "quadrupole_coupling_size_MHz": 0.441, "highest_NQR_line_MHz": 0.12}}}, "ground_state": {"method": "r²SCAN", "program": "dft", "energy_above_hull_meV_per_atom": 0, "magnetic_order": "none"}, "notes_on_the_results": {"notes": ["At O1 and O2, a coarser mesh of k-points may change the gradient by up to a quarter, or by 0.04 × 10²¹ V/m² where it is small.", "Where the asymmetry is near 1, Vzz's sign and axis say little."]}, "run_times": {"this_property": ["r²SCAN single point with electric field gradients, 2 runs (18 atoms): 11 s (392 k-points) and 18 s (900 k-points) on 16 vCPUs (AMD EPYC)."]}}